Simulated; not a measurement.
{"formula": "LaEuTe2", "space_group": "R-3m", "property": "plasma frequency and Fermi velocity", "method": {"name": "r²SCAN+rVV10", "program": "The DFT code and BoltzTraP2 26.3.1", "known_error": "In our tests on 28 metals, its plasma frequencies missed the measured ones by 13% in the median and were mostly too high, most of all in the magnets Fe and FeSn, at 1.7 and 2.6 times the measured."}, "notes": ["BoltzTraP2 interpolated the bands from 1456 irreducible k-points. The sums over the Fermi surface are at 300 K, without spin–orbit coupling. The plasma frequency is Drude's, unscreened. All electrons are taken to have one mean free path λ, which isn't calculated. Correlations that make electrons heavier are left out.", "These are the figures of the magnetic order that is given, and can change much with that order.", "The remaining notes are on the crystal's structure and ground state.", "r²SCAN puts Eu's filled 4f levels too high, which narrows the gap of a compound of divalent Eu or closes it, and its volume can be 5% too small."], "caution": "The crystal's structure or ground state is in some doubt; see the notes after the results.", "structure": {"cell": {"a": 4.556, "c": 22.546}, "sites": [["La", "3a", 0, 0, 0], ["Eu", "3b", 0, 0, 0.5], ["Te", "6c", 0, 0, 0.2491]], "relaxed_in": "r²SCAN+rVV10", "starting_structure": "a calculated one from the Alexandria database"}, "values": {"plasma_frequency_eV": 3.44, "rms_fermi_velocity_1e5_m_per_s": 5.64, "resistivity_times_mean_free_path_1e-16_ohm_m2": 24.2, "lowest_plasma_frequency_eV": 3.15, "highest_plasma_frequency_eV": 3.58, "resistivity_times_mean_free_path_along_best_axis_1e-16_ohm_m2": 22.8, "resistivity_times_mean_free_path_along_worst_axis_1e-16_ohm_m2": 27.8}, "ground_state": {"method": "r²SCAN+rVV10", "program": "dft", "energy_above_hull_meV_per_atom": 9, "magnetic_order": "antiferromagnetic", "kind_of_order_is_decided_in_this_method": false}, "notes_on_the_results": {"notes": ["The plasma frequency is 3.58 eV in the ab plane and 3.15 along c, with a root mean square of 3.44. On their own k-mesh, these sums have 0.48 states per eV and atom at the Fermi level.", "The resistivity times λ is 22.8 × 10⁻¹⁶ Ω m² in the ab plane and 27.8 along c, with a harmonic mean of 24.2.", "The remaining notes are on the crystal's structure and ground state.", "The magnetic order is undecided, since the lowest states are too close to rank with confidence.", "r²SCAN+rVV10 can choose the wrong magnetic order in a metal."]}, "run_times": {"this_property": ["r²SCAN+rVV10 single point with band energies, 10 runs (8 atoms, 968 k-points, spin-polarised): from 37 s (bands at 104 k-points) to 2.6 min (bands at 320 k-points) on 16 vCPUs (Intel Xeon), summing to 15 min.", "BoltzTraP2, band interpolation and Boltzmann transport, 5 runs (8 atoms): from 4 s (6 bands, 33 irreducible k-points) to 14 s (8 bands, 1,456 irreducible k-points) on 4 vCPUs (Intel Xeon), summing to 33 s.", "Together these used 4.0 vCPU-hours."]}}